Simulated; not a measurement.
{"formula": "VRu6Ga5", "space_group": "Immm", "property": "Bader charges", "method": {"name": "r²SCAN, with Bader's analysis of the density", "program": "our DFT code", "known_error": "In our tests on over 100 crystals, our DFT code's and VASP's mean charges of an element differed by 0.01 e in the median, and by about 0.3 e at most, in perchlorates, where our DFT code's match a calculation with all the electrons."}, "notes": ["Sites are numbered by element in the order of the structure's list, and are given only where an element's atoms differ by 0.05 e or more.", "A Bader charge is not an oxidation state: in a salt it's usually smaller, and in an alloy it also counts how the atoms share the space.", "Our own script averages the atoms' charges, and gives any maximum of the density on a bond between two like atoms of a non-metal or metalloid to those atoms.", "Electrons between the atoms, as in an electride, count as an atom's unless the density has a maximum there."], "values": {"mean_charges_e": {"V": 1.25, "Ru": -0.63, "Ga": 0.51}, "charges_of_unlike_sites_e": {"Ru1": -0.68, "Ru2": -0.61, "Ga1": 0.48, "Ga2": 0.53, "Ga3": 0.5}, "mean_basin_volumes_Å3": {"V": 9.1, "Ru": 16.3, "Ga": 10.9}}, "structure": {"cell": {"a": 4.237, "b": 5.989, "c": 12.694}, "sites": [["V", "2a", 0, 0, 0], ["Ru", "4h", 0, 0.2477, 0.5], ["Ru", "8l", 0, 0.251, 0.1665], ["Ga", "2d", 0.5, 0, 0.5], ["Ga", "4i", 0, 0, 0.3319], ["Ga", "4j", 0.5, 0, 0.1617]], "relaxed_in": "r²SCAN", "starting_structure": "a calculated one from the Alexandria database"}, "ground_state": {"method": "r²SCAN", "program": "our DFT code", "energy_above_hull_meV_per_atom": 0, "magnetic_order": "none"}, "run_times": {"this_property": ["Our DFT code, r²SCAN single point with Bader charges (12 atoms, 540 k-points): 45 s on 4 vCPUs (AMD EPYC)."]}}